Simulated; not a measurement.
{"formula": "Y5Ga2Sn", "space_group": "I4/mcm", "property": "Bader charges", "method": {"name": "r²SCAN, with Bader's analysis of an all-electron density by linearised augmented plane waves (LAPW), on the structure that was relaxed by PAW", "program": "The DFT code, after a first analysis in the DFT code", "known_error": "LAPW is used since a first analysis by PAW showed a very flat density between the atoms. There a small change of the density can create, remove or multiply the electrons outside the atoms, and the DFT code warns that even a small error or strain can change an atom's charge by over 1 e. We give no figure for LAPW's own error, and these values are for one functional, one volume and one k-mesh, and for its default basis. A larger basis can still change or remove a faint maximum."}, "notes": ["Sites are numbered by element in the order of the structure's list, and are given only where an element's atoms differ by 0.05 e or more.", "A Bader charge is not an oxidation state: in a salt it's usually smaller, and in an alloy it also counts how the atoms share the space.", "Our own script averages the atoms' charges, and gives any maximum of the density on a bond between two like atoms of a non-metal or metalloid to those atoms.", "Electrons between the atoms, as in an electride, count as an atom's unless the density has a maximum there.", "The values leave out spin–orbit coupling."], "caution": "The crystal's structure or ground state is in some doubt; see the notes after the results.", "values": {"mean_charges_e": {"Y": 1.39, "Ga": -2.14, "Sn": -2.48}, "charges_of_unlike_sites_e": {"Y1": 1.48, "Y2": 1.37}, "mean_basin_volumes_Å3": {"Y": 19.7, "Ga": 33.4, "Sn": 46.1}, "electrons_outside_the_atoms_per_formula_unit": 0.19}, "structure": {"cell": {"a": 7.867, "c": 13.812}, "sites": [["Y", "4c", 0, 0, 0], ["Y", "16l", 0.163, 0.663, 0.1428], ["Ga", "8h", 0.3701, 0.8701, 0], ["Sn", "4a", 0, 0, 0.25]], "relaxed_in": "r²SCAN", "starting_structure": "a calculated one from the Open Quantum Materials Database"}, "ground_state": {"method": "r²SCAN", "program": "dft", "energy_above_hull_meV_per_atom": 0, "magnetic_order": "ferromagnetic", "kind_of_order_is_decided_in_this_method": false}, "notes_on_the_results": {"notes": ["The density has maxima away from the nuclei, whose 0.19 electrons per formula unit belong to no atom.", "Those maxima are faint: on the way to a nearby nucleus the density falls by at most 0.63%. The charges of a formula unit's atoms add up to the electrons outside the atoms, and so depend on them too.", "No other run in this record confirms LAPW's figures.", "The LAPW run was spin-polarised, and its cell of 16 atoms ended with an absolute magnetisation of 1.85 μB, for the first analysis's 1.81. Its warning lost_moment compares with the moments that it began with.", "The remaining notes are on the crystal's structure and ground state.", "The magnetic order is undecided, since the lowest states are too close to rank with confidence. DFT often gives a metal weak moments that the real one lacks, so this one's may not be real."]}, "run_times": {"this_property": ["r²SCAN single point with Bader charges (16 atoms, 200 k-points, spin-polarised): 46 s on 16 vCPUs (AMD EPYC).", "r²SCAN all-electron LAPW single point with Bader charges (16 atoms, 200 k-points, spin-polarised): 21 min on 4 vCPUs (Intel Xeon).", "Together these used 96 vCPU-minutes."]}}